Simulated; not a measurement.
{"formula": "BaPtOsO6", "space_group": "P312", "property": "magnetic ordering temperature, exchange couplings and magnons", "method": {"name": "r²SCAN linear response, with a classical Monte Carlo", "program": "The DFT code and UppASD 6.0.2"}, "notes": ["These values belong to the calculated collinear order, which may well not be the real one, and another order would have others.", "The spins are turned slightly, with all the electrons free to relax, and the energy is mapped on E = −Σ J e·e over pairs of unit vectors, so a positive J favours parallel spins.", "The Curie–Weiss temperature is much rougher than an ordering temperature, and can have the wrong sign where couplings compete.", "A coupling's neighbours are the number of such pairs that an atom of its first site has, on average.", "The values leave out spin–orbit coupling.", "The remaining notes are on the crystal's structure and ground state.", "Without a U, r²SCAN can turn an insulating oxide or halide with moments into a metal.", "The magnetic orders were compared without spin–orbit coupling, which is strong on Os, and can change which is lowest.", "r²SCAN can give a metal moments that are too large, or that the real one lacks, and can choose the wrong order."], "caution": "Some of these results are doubtful; see the notes after them.", "structure": {"cell": {"a": 5.296, "c": 5.659}, "sites": [["Ba", "1a", 0, 0, 0], ["Pt", "1d", "1/3", "2/3", 0.5], ["Os", "1f", "2/3", "1/3", 0.5], ["O", "6l", 0.3863, 0.0104, 0.3117]], "relaxed_in": "r²SCAN", "starting_structure": "a calculated one from the Alexandria database"}, "values": {"curie_temperature_K": 57, "mean_field_temperature_K": 74, "curie_weiss_temperature_K": 74, "model_keeps_the_order": true, "magnon_bandwidth_meV": 29, "spin_wave_stiffness_meV_Å2": 106, "exchange_stiffness_pJ_per_m": 0.62, "mean_spins_with_what_they_induce_μB": {"Os": 2.0}, "chief_couplings": [{"pair": "Os–Os", "distance_Å": 5.3, "neighbours": 6, "J_meV": 2.54}, {"pair": "Os–Os", "distance_Å": 5.66, "neighbours": 2, "J_meV": -0.43}, {"pair": "Os–Os", "distance_Å": 7.75, "neighbours": 2, "J_meV": 0.67}, {"pair": "Os–Os", "distance_Å": 7.75, "neighbours": 4, "J_meV": 0.44}, {"pair": "Os–Os", "distance_Å": 7.75, "neighbours": 6, "J_meV": 0.09}, {"pair": "Os–Os", "distance_Å": 9.17, "neighbours": 6, "J_meV": 0.12}]}, "ground_state": {"method": "r²SCAN", "program": "dft", "energy_above_hull_meV_per_atom": 29, "magnetic_order": "ferromagnetic", "kind_of_order_is_decided_in_this_method": false}, "notes_on_the_results": {"notes": ["An oxide or a halide without a gap is often a false metal, whose couplings can be far from the real crystal's.", "In this calculation it is a metal. The moment on O (0.15 μB) counts as induced, and not as a spin. Induced moments are by Hirshfeld's partitioning.", "All of one atom's couplings add up to: Os +19.2 meV. The model fades them out between 12 and 24 Å, and each sum is of the faded ones, though the chief couplings are given whole.", "In the model this order is stable against every small turn, so no spiral, canting or other order lies lower.", "The magnons are from linear spin-wave theory without anisotropy. Their stiffness is the geometric mean of three principal values that run from 49 to 180 meV Å². The higher magnons would be broadened by the electrons' spin flips.", "The response is on a k-mesh of 720 points, with a smearing of 0.1 eV.", "A metal's distant couplings converge slowly. In our test on 142 metals of up to 16 atoms, by the force theorem, a k-mesh 1.5 times as fine, with the couplings faded out by 36 Å, changed the mean-field temperature by a median 1%. It changed those stiffnesses and magnon speeds that we would give as values by a median 3%, and one in ten by over 14%, and it reversed the order's stability against small turns in 9 of the metals.", "The remaining notes are on the crystal's structure and ground state.", "The magnetic order is undecided, since the lowest states are too close to rank with confidence.", "A distortion to a lower symmetry strains the crystal by up to 1.3% and shifts atoms by up to 0.04 Å, which is averaged out in the structure that is given."]}, "run_times": {"this_property": ["r²SCAN single point (9 atoms, 5×5×5 k-mesh, spin-polarised, light settings): 29 s on 4 vCPUs (Intel Xeon).", "r²SCAN single point with exchange couplings (9 atoms, 720 k-points, spin-polarised): 8.0 min on 8 vCPUs (Intel Xeon).", "UppASD, classical Heisenberg Monte Carlo temperature scan with the model's ground state and spin waves (1 spin and 211 couplings per cell, supercells of some thousands of spins): 1.7 min on 2 vCPUs (Intel Xeon).", "Together these used 70 vCPU-minutes."]}}